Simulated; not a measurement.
{"formula": "Ba3SnN", "space_group": "Pm-3m", "property": "plasma frequency and Fermi velocity", "method": {"name": "r²SCAN+rVV10", "program": "The DFT code and BoltzTraP2 26.3.1", "known_error": "In our tests on 28 metals, its plasma frequencies missed the measured ones by 13% in the median and were mostly too high, most of all in the magnets Fe and FeSn, at 1.7 and 2.6 times the measured."}, "notes": ["BoltzTraP2 interpolated the bands from 60 irreducible k-points. The sums over the Fermi surface are at 300 K, without spin–orbit coupling. The plasma frequency is Drude's, unscreened. All electrons are taken to have one mean free path λ, which isn't calculated. Correlations that make electrons heavier are left out.", "These are the figures of the magnetic order that is given, and can change much with that order."], "caution": "The crystal's structure or ground state is in some doubt; see the notes after the results.", "values": {"plasma_frequency_eV": 2.85, "rms_fermi_velocity_1e5_m_per_s": 2.95, "resistivity_times_mean_free_path_1e-16_ohm_m2": 19.8, "spin_polarisation_of_current_percent": -63}, "structure": {"cell": {"a": 5.499}, "sites": [["Ba", "3c", 0, 0.5, 0.5], ["Sn", "1a", 0, 0, 0], ["N", "1b", 0.5, 0.5, 0.5]], "relaxed_in": "r²SCAN+rVV10", "starting_structure": "a calculated one from the Alexandria database"}, "ground_state": {"method": "r²SCAN+rVV10", "program": "dft", "energy_above_hull_meV_per_atom": 68, "magnetic_order": "ferromagnetic", "kind_of_order_is_decided_in_this_method": false}, "notes_on_the_results": {"notes": ["The mean plasma frequency is 1.23 eV for the majority spin and 2.57 eV for the minority spin, which add in squares. In these sums the two spins have 0.15 and 1.04 states per eV and atom, with root-mean-square velocities of 3.60 and 2.85 × 10⁵ m/s. With one relaxation time, the current's spin polarisation is 63%, in favour of the minority spin.", "The remaining notes are on the crystal's structure and ground state.", "Another structure of this formula, one from Alexandria in space group P6_3/mmc, lies 54 meV per atom below the crystal.", "The magnetic order is undecided, since the lowest states are too close to rank with confidence. DFT often gives a metal weak moments that the real one lacks, so this one's may not be real."]}, "run_times": {"this_property": ["r²SCAN+rVV10 single point with band energies (5 atoms, 864 k-points, bands at 28 k-points, spin-polarised): 14 s on 4 vCPUs (Intel Xeon).", "r²SCAN+rVV10 single point with band energies, 2 runs (5 atoms, 864 k-points, spin-polarised): 7 s (bands at 60 k-points) and 15 s (bands at 320 k-points) on 16 vCPUs (Intel Xeon).", "BoltzTraP2, band interpolation and Boltzmann transport, 2 runs (5 atoms, 12 bands): 4 s (28 irreducible k-points) and 5 s (60 irreducible k-points) on 4 vCPUs (Intel Xeon).", "Together these used 7.4 vCPU-minutes."]}}